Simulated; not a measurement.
{"formula": "Rb2PtBr3Cl", "space_group": "Amm2", "property": "refractive index and optical absorption", "method": {"name": "r²SCAN+rVV10 by independent particles, moved to HSE06's gap, without excitons, local fields, phonons or spin–orbit coupling", "program": "dft", "known_error": "In our tests on 54 crystals with direct gaps over 1.2 eV, it missed the refractive index measured below the gap by 3% on average, while Abbe numbers were about a quarter too high, and absorption near the edge was often only half the measured."}, "notes": ["If p, d or f levels of Pt form a band edge, spin–orbit coupling mixes them, which can brighten a weak or forbidden transition, though not one that parity forbids, and can shrink the spread between polarisations.", "If this gap lies between the filled and the empty d levels of Pt, excitations within that shell can absorb light far below it.", "The onsets share the error of HSE06's gap. We have no test on such crystals, and in our tests on nine compounds of Pd, Pt or Ir without moments, none an oxide, fluoride or chloride, HSE06 missed the measured gap by 0.3 eV on average, either way.", "Coordinates of k are in the reciprocal axes of the conventional cell.", "The remaining notes are on the crystal's structure and ground state.", "In our tests on compounds of Rh, Ir, Pd, Pt or Au with oxygen or a halogen, the gap in r²SCAN+rVV10 was typically 30 to 50% narrower than HSE06's, which may itself be too wide.", "With spin–orbit coupling a gap in r²SCAN+rVV10 is usually too narrow, so it needn't be nearer the real one than the gap without."], "caution": "Some of these results are doubtful; see the notes after them.", "values": {"refractive_index_at_long_wavelengths": 1.78, "electronic_permittivity": 3.16, "refractive_index_at_589_nm": 1.82, "refractive_index_at_589_nm_by_polarisation": {"along a": 1.68, "along b": 1.91, "along c": 1.87}, "birefringence_at_long_wavelengths": 0.203, "birefringence_at_589_nm": 0.231, "abbe_number": 26, "onset_of_direct_absorption_at_1_per_μm_eV": 4.52, "onset_above_band_gap_eV": 1.54, "onset_of_direct_absorption_at_10_per_μm_eV": 4.72, "direct_absorption_at_589_nm_per_μm": 0, "efficiency_of_an_ideal_solar_cell_0.5_μm_thick_by_direct_absorption_percent": 0.2}, "structure": {"cell": {"a": 4.458, "b": 10.141, "c": 10.671}, "sites": [["Rb", "4d", 0, 0.2398, 0], ["Pt", "2b", 0.5, 0, 0.2498], ["Br", "2b", 0.5, 0, 0.4782], ["Br", "4e", 0.5, 0.2419, 0.2496], ["Cl", "2b", 0.5, 0, 0.0315]], "relaxed_in": "r²SCAN+rVV10", "starting_structure": "a calculated one from the Open Quantum Materials Database"}, "ground_state": {"method": "r²SCAN+rVV10", "program": "dft", "energy_above_hull_meV_per_atom": 48, "magnetic_order": "none"}, "notes_on_the_results": {"notes": ["Every transition is moved up by 1.12 eV, which makes the least direct gap 2.98 eV, as in HSE06. That is also its band gap.", "The transition across r²SCAN+rVV10's least direct gap, at the zone-boundary point k = (0, 0, 1), is forbidden or nearly so: its Kane energy 2|p|²/m is under 0.01 eV. The first transition at that point whose mean Kane energy is 1 eV or more lies 2.16 eV higher.", "Direct absorption that is under 1 per μm, but can still matter in a thick piece, begins at the least direct gap of 2.98 eV.", "Some polarisation reaches 1 per μm at 4.49 eV, and at 5.42 eV all of them do, a spread of 0.93 eV. By axis, it is first reached at 5.42 eV along a, 4.50 eV along b and 4.49 eV along c. In between, the strongest absorption falls back to 0.14 per μm, at 4.89 eV.", "Up to 10 eV, the mean ε₂, smoothed by 0.1 eV, has peaks of 0.72 at 4.8 eV, 2.5 at 5.2 eV and 4.1 at 6.4 eV.", "Sunlight (AM1.5G) offers 1.9 mA/cm² above the band gap of 2.98 eV, of which a film 500 nm thick on a mirror, with no reflection at its front, absorbs 0.1. With only the radiative loss of a perfect absorber with that gap, a film's efficiency would be 0.2%.", "Spin–orbit coupling, which is left out, narrows the least direct gap by 0.23 eV, and may move the onsets by as much."]}, "run_times": {"this_property": ["HSE06 single point with band energies (7 atoms, 45 k-points, bands at 6 k-points): 16 s on 16 vCPUs (Intel Xeon).", "r²SCAN+rVV10 single point with independent-particle optics (7 atoms, 64 k-points, 79 bands, k·p interpolation between the k-points): 2.0 min on 4 vCPUs (Intel Xeon).", "r²SCAN+rVV10 single point with independent-particle optics (7 atoms, 64 k-points, 1 k-point for the optics, 20 empty bands): 26 s on 4 vCPUs (Intel Xeon).", "Together these used 14 vCPU-minutes."]}}